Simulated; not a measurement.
{"formula": "Ca2CeThP4", "space_group": "P2/m", "property": "band gap under pressure", "method": {"name": "r²SCAN+rVV10, from cells of slightly less and more volume with the shape and atoms relaxed, at 0 K", "program": "dft", "known_error": "In our tests of r²SCAN on nine mostly stiff crystals without moments, the gap's dE/d ln V was on average 1.0 eV from the measured one and its dE/dP 7 meV per GPa, though a soft crystal's error per GPa can be many times that."}, "notes": ["The slopes leave out spin–orbit coupling, which can change them.", "The remaining notes are on the crystal's structure and ground state.", "r²SCAN leaves the 4f electron of trivalent Ce at the Fermi level, which can make an insulator a metal. A partly filled 4f shell has several states in r²SCAN, and a calculation can end in one that is up to 0.1 eV per atom above the lowest."], "caution": "Some of these results are doubtful; see the notes after them.", "values": {"gap_slope_with_pressure_meV_per_GPa": null, "gap_slope_with_log_volume_eV": null, "least_direct_gap_slope_with_log_volume_eV": null, "hydrostatic_bulk_modulus_GPa": 72.9}, "structure": {"cell": {"a": 7.091, "b": 4.159, "c": 7.199, "beta": 109.8}, "sites": [["Ca", "1a", 0, 0, 0], ["Ca", "1f", 0, 0.5, 0.5], ["Ce", "1e", 0.5, 0.5, 0], ["Th", "1g", 0.5, 0, 0.5], ["P", "2m", 0.2653, 0, 0.7588], ["P", "2n", 0.2618, 0.5, 0.2504]], "relaxed_in": "r²SCAN+rVV10", "starting_structure": "a calculated one from the Alexandria database"}, "ground_state": {"method": "r²SCAN+rVV10", "program": "dft", "energy_above_hull_meV_per_atom": 2, "band_gap_eV": 0.78, "band_gap_with_spin_orbit_eV": 0.71, "magnetic_order": "none"}, "notes_on_the_results": {"notes": ["With 2% less and more volume (steps of 0.02 in ln V), and the shape and atoms relaxed, the pressure changes by +1.52 and −1.40 GPa, which is a bulk modulus of 72.9 GPa. Each 1% of volume changes a by 0.40%, b by 0.30% and c by 0.29%, and the angles too.", "The r²SCAN+rVV10 gap changes by +4 meV when squeezed and by −13 meV when stretched. Those make no single slope. The squeezed side alone gives a dE/d ln V of −0.22 eV and the stretched side −0.66, and neither counts as a result.", "The least direct gap changes by −46 meV when squeezed and by 0 meV when stretched. Those make no single slope. The squeezed side alone gives a dE/d ln V of 2.30 eV and the stretched side 0.00, and neither counts as a result.", "The remaining notes are on the crystal's structure and ground state.", "At its size, the gap in r²SCAN+rVV10 is typically 20 to 40% too narrow, by our tests, and can be under half the real one.", "Its Ce comes out tetravalent, with no moment, which is doubtful in a compound without N, O, F or Cl: in our tests Ce was trivalent in all 30 such compounds that had a gap and a measured structure, though most of their formulas ask for that. So the real crystal, if it exists, may have moments on Ce, and then a narrower gap or none, whatever the method's usual error."]}, "run_times": {"this_property": ["r²SCAN+rVV10 relaxation in a fixed cell, 7 runs (8 atoms, 210 k-points): from 9 s (1 step) to 19 s (3 steps) on 16 vCPUs, summing to 91 s.", "r²SCAN+rVV10 single point with band energies, 3 runs (8 atoms, 120 k-points): from 6 s to 10 s (both of those: bands at 57 k-points) on 16 vCPUs (Intel Xeon), summing to 23 s.", "Together these used 30 vCPU-minutes."]}}